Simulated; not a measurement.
{"material": "Re on AlP(001)", "family": "semiconductors under one contact", "design": {"semiconductor": "AlP", "face": "(001)", "contact": "Re"}, "name": "Re on AlP(001)", "semiconductor": "AlP", "semiconductor_face": "(001)", "contact": "Re", "contact_structure": "hcp", "contact_space_group": "P6_3/mmc", "spin": "none, so any magnetic order is left out", "terminating_element": null, "segregated_element": null, "method": "Periodic cells of alternating semiconductor and contact, each with two interfaces and its own orientation of the contact, which takes the strain. The learned potential PET-MAD chose each cell's endings and arrangement. Our DFT code then relaxed all but the semiconductor's middle in r²SCAN (PAW, 480 eV). A barrier joins r²SCAN's Fermi level to the bulk's HSE06 band edges through the electrostatic potential in that middle, with spin–orbit coupling in the valence edge. It and the interface energy are means of the cell's two interfaces. The interface energy is against the bulk semiconductor and the strained contact, whose strain energy is the learned potential's, at the chemical potentials given, and against the pure element for any added atoms. A relaxation has settled once its forces are under 0.12 eV/Å and the next step promises under 0.03 eV, or once they are under 0.35 eV/Å and two steps have gained under 0.03 eV.", "check_against_measurements": {"summary": "The calculated electron barriers were compared with 84 published values, for cleanly laid metals and a few silicides on 16 semiconductors, and their difference between two semiconductors under one contact was 0.42 eV off (root mean square), or 0.38 eV without two partly finished cases. Diamond, SiC, GaN and ZnO were then set aside, as their barriers had been 0.6 to 1.2 eV off in separate checks of changing the contact, and on the other eleven it was 0.30 eV off, against 0.58 eV for predicting none, with barriers that were 0.16 eV too low on average, and nearly 0.4 eV on ZnS, ZnTe and CdTe. The difference between two contacts on one III–V crystal was worse than predicting none, and so was that between two nitrides or other such compounds on Si or Ge. On Ge, counting a later comparison, six of the seven contacts that were calculated under 0.35 eV measure 0.49 to 0.60. The ordered alloys, InAs, GaSb, AlSb, AlP, BP, BAs, BeTe, CdSe, the polar faces of CdS, compound contacts on any of these but Si and Ge, hole barriers, interface energies and the effect of changing the face are unchecked.", "properties": {"electron barrier": {"bar": "missed, with an error in a change of 0.42 eV, against a bar of 0.40 and 1.50 for predicting no change, once two partly finished cases are counted", "least_change_taken_as_resolved": "0.45 eV"}}, "failed": {"a barrier's change between two contacts on one III–V crystal": "an error in a change of 0.22 eV, against a bar of 0.40 and 0.17 for predicting no change", "a barrier's change between two nitrides or other such compounds on Si or Ge": "an error in a change of 0.36 eV, against a bar of 0.40 and 0.26 for predicting no change"}}, "notes": ["with one cell, the barrier is that of the arrangement found, and another search could give a different one", "every interface is clean and at 0 K; the search lets the outer 3 to 4 Å of each crystal mix, which for a reactive metal can take up most or all of the contact, as that may be only 11 Å thick", "the search is short and can miss the lowest arrangement, and the barriers have no image lowering or band bending", "the k-mesh is shifted to leave out the zone's centre, so states at a band's very edge aren't sampled; a negative barrier means that the Fermi level lies in the band, and its size is rough", "VASP supplied the band edges' small steps from the k-mesh to the true extrema, and the spin–orbit shift"], "caution": "Some of these results are doubtful; see the notes after them.", "electron_barrier_eV": 0.59, "hole_barrier_eV": 1.66, "hse06_band_gap_eV": 2.26, "interface_energy_J_per_m2": 1.41, "values_are": "means over the cells", "cells_without_a_result": 0, "barrier_standard_error_eV": 0.14, "barrier_standard_error_is": "from the 0.14 eV by which such a contact's cells usually scatter", "chemical_potentials_against_the_elements_eV": {"Al": -0.75, "P": -0.75, "Re": 0.0}, "cells": [{"contact_face": "(10-10)", "contact_strains_percent": [2.2, -0.8], "area_angstrom2": 74.9, "formula": "Al41P46Re72", "electron_barrier_eV": 0.59, "hole_barrier_eV": 1.66, "interface_energy_J_per_m2": 1.41, "k_mesh": [6, 2, 1], "largest_force_eV_per_angstrom": 0.057, "relaxation_settled": true, "thickest_mixed_layer_angstrom": 0.0, "contact_atoms": 72, "contact_atoms_over_3.6_angstrom_from_the_semiconductors": 48, "structure_from_the_learned_potential": {"lattice_angstrom": [[3.869, 3.869, 0.0], [-11.608, 7.738, 0.0], [0.861, -0.788, 37.571]], "species": ["Re", "Re", "Re", "Re", "Re", "Re", "Re", "Re", "Re", "Re", "Re", "Re", "Re", "Re", "Re", "Re", "Re", "Re", "Re", "Re", "Re", "Re", "Re", "Re", "P", "P", "P", "P", "P", "Al", "Al", "Al", "Al", "Al", "Al", "P", "P", "P", "P", "P", "Al", "Al", "Al", "Al", "Al", "P", "P", "P", "P", "P", "Al", "Al", "Al", "Al", "Al", "P", "P", "P", "P", "P", "Al", "Al", "Al", "Al", "Al", "P", "P", "P", "P", "P", "Al", "Al", "Al", "Al", "Al", "P", "P", "P", "P", "P", "Al", "Al", "Al", "Al", "Al", "P", "P", "P", "P", "P", "Al", "Al", "Al", "Al", "Al", "P", "P", "P", "P", "P", "Al", "Al", "Al", "Al", "Al", "P", "P", "P", "P", "P", "P", "Re", "Re", "Re", "Re", "Re", "Re", "Re", "Re", "Re", "Re", "Re", "Re", "Re", "Re", "Re", "Re", "Re", "Re", "Re", "Re", "Re", "Re", "Re", "Re", "Re", "Re", "Re", "Re", "Re", "Re", "Re", "Re", "Re", "Re", "Re", "Re", "Re", "Re", "Re", "Re", "Re", "Re", "Re", "Re", "Re", "Re", "Re", "Re"], "cartesian_positions_angstrom": [[-8.869, 8.828, -14.893], [-6.934, 10.758, -14.888], [-0.5, 4.312, -14.855], [-2.44, 2.386, -14.856], [-3.718, 7.542, -14.814], [-5.651, 5.6, -14.814], [2.076, 3.679, -14.156], [-6.275, 8.174, -14.091], [-8.221, 6.236, -14.091], [0.144, 1.737, -14.122], [-1.154, 6.892, -14.07], [-3.067, 4.965, -14.067], [-9.837, 7.846, -12.593], [-7.909, 9.799, -12.547], [0.513, 5.235, -12.518], [-1.486, 3.374, -12.52], [-4.715, 6.625, -12.473], [-6.61, 4.592, -12.461], [-4.047, 3.993, -11.77], [-7.294, 7.229, -11.77], [-0.785, 0.722, -11.795], [1.156, 2.665, -11.776], [-5.404, 9.224, -11.7], [-2.068, 5.893, -11.68], [-0.699, 2.644, -10.377], [-4.049, 5.826, -10.279], [-0.032, 6.027, -10.292], [-7.387, 9.026, -10.261], [-7.342, 5.399, -10.266], [-10.408, 8.434, -10.032], [2.653, 3.066, -9.758], [-2.01, 5.836, -8.94], [-5.507, 9.469, -8.913], [-5.71, 5.739, -8.648], [-2.143, 2.077, -8.675], [-9.702, 7.675, -7.772], [1.96, 3.886, -7.585], [-1.914, 7.65, -7.442], [-5.771, 7.696, -7.422], [-1.991, 4.017, -7.434], [-11.575, 7.732, -6.222], [-3.844, 7.726, -6.092], [-7.795, 7.763, -6.207], [0.013, 3.864, -6.17], [-3.88, 3.873, -6.081], [0.0, 1.935, -4.788], [-7.738, 5.804, -4.788], [-7.738, 9.673, -4.788], [0.0, 5.804, -4.788], [-3.869, 5.804, -4.788], [-5.804, 9.673, -3.42], [-1.935, 5.804, -3.42], [-5.804, 5.804, -3.42], [-9.673, 9.673, -3.42], [-1.935, 1.935, -3.42], [-9.673, 7.738, -2.052], [-5.804, 3.869, -2.052], [-5.804, 7.738, -2.052], [1.935, 3.869, -2.052], [-1.935, 3.869, -2.052], [-3.869, 7.738, -0.684], [0.0, 3.869, -0.684], [-3.869, 3.869, -0.684], [-7.738, 7.738, -0.684], [0.0, 0.0, -0.684], [-7.738, 5.804, 0.684], [0.0, 5.804, 0.684], [-3.869, 5.804, 0.684], [-7.738, 9.673, 0.684], [0.0, 1.935, 0.684], [-1.935, 5.804, 2.052], [-9.673, 9.673, 2.052], [-1.935, 1.935, 2.052], [-5.804, 5.804, 2.052], [-5.804, 9.673, 2.052], [-5.804, 3.869, 3.42], [1.935, 3.869, 3.42], [-1.935, 3.869, 3.42], [-5.804, 7.738, 3.42], [-9.673, 7.738, 3.42], [0.0, 3.869, 4.788], [-7.738, 7.738, 4.788], [0.0, 0.0, 4.788], [-3.869, 3.869, 4.788], [-3.869, 7.738, 4.788], [-0.033, 5.809, 6.174], [-7.737, 9.684, 6.135], [-0.005, 1.925, 6.142], [-3.863, 5.803, 6.211], [-7.703, 5.796, 6.169], [-5.796, 9.688, 7.472], [-9.672, 9.672, 7.48], [-1.945, 1.93, 7.489], [-5.793, 5.815, 7.592], [-1.936, 5.776, 7.606], [1.884, 3.858, 8.849], [-9.612, 7.744, 8.848], [-5.871, 7.824, 8.9], [-1.891, 3.78, 8.94], [-5.795, 3.867, 9.022], [-11.602, 7.737, 10.049], [-3.934, 7.964, 10.266], [0.052, 3.706, 10.35], [-7.778, 7.891, 10.348], [-3.835, 3.668, 10.366], [0.208, 1.647, 11.694], [-7.861, 9.949, 11.694], [0.444, 5.618, 11.751], [-8.079, 5.96, 11.748], [-4.87, 6.618, 11.899], [-2.696, 4.995, 11.911], [-8.001, 8.017, 13.142], [0.342, 3.572, 13.151], [-4.756, 4.736, 13.253], [-6.06, 9.968, 13.225], [-1.584, 1.604, 13.236], [-2.868, 6.848, 13.288], [-10.551, 8.674, 13.911], [-8.707, 10.648, 13.913], [-7.336, 5.471, 14.004], [-5.473, 7.436, 14.02], [-0.3, 6.112, 14.019], [-2.169, 4.142, 14.04], [-3.823, 5.787, 15.531], [-7.058, 9.01, 15.526], [-0.59, 2.564, 15.538], [-8.99, 7.101, 15.542], [1.339, 4.478, 15.558], [-5.756, 3.856, 15.65], [-11.56, 7.721, 16.268], [-9.626, 9.655, 16.266], [-4.467, 8.382, 16.34], [-6.391, 6.437, 16.344], [-3.183, 3.197, 16.356], [-1.251, 5.135, 16.36], [-6.085, 9.983, 17.915], [-1.564, 1.59, 17.929], [-4.79, 4.823, 17.969], [-8.019, 8.048, 17.914], [0.369, 3.526, 17.93], [-2.86, 6.75, 17.968], [-7.367, 5.46, 18.728], [-10.597, 8.688, 18.69], [-2.206, 4.166, 18.75], [-5.437, 7.401, 18.734], [-8.659, 10.619, 18.687], [-0.275, 6.105, 18.743], [-8.984, 7.075, 20.287], [-0.6, 2.559, 20.312], [-3.822, 5.782, 20.346], [-7.053, 9.014, 20.291], [1.335, 4.492, 20.312], [-5.76, 3.85, 20.346], [-6.402, 6.427, 21.106], [-9.624, 9.65, 21.074], [-1.245, 5.139, 21.121], [-4.466, 8.358, 21.104], [-11.56, 7.716, 21.075], [-3.18, 3.202, 21.122]]}, "structure_relaxed_in_r2scan": {"lattice_angstrom": [[3.869, 3.869, 0.0], [-11.608, 7.738, 0.0], [0.842, -0.758, 37.635]], "species": ["Re", "Re", "Re", "Re", "Re", "Re", "Re", "Re", "Re", "Re", "Re", "Re", "Re", "Re", "Re", "Re", "Re", "Re", "Re", "Re", "Re", "Re", "Re", "Re", "P", "P", "P", "P", "P", "Al", "Al", "Al", "Al", "Al", "Al", "P", "P", "P", "P", "P", "Al", "Al", "Al", "Al", "Al", "P", "P", "P", "P", "P", "Al", "Al", "Al", "Al", "Al", "P", "P", "P", "P", "P", "Al", "Al", "Al", "Al", "Al", "P", "P", "P", "P", "P", "Al", "Al", "Al", "Al", "Al", "P", "P", "P", "P", "P", "Al", "Al", "Al", "Al", "Al", "P", "P", "P", "P", "P", "Al", "Al", "Al", "Al", "Al", "P", "P", "P", "P", "P", "Al", "Al", "Al", "Al", "Al", "P", "P", "P", "P", "P", "P", "Re", "Re", "Re", "Re", "Re", "Re", "Re", "Re", "Re", "Re", "Re", "Re", "Re", "Re", "Re", "Re", "Re", "Re", "Re", "Re", "Re", "Re", "Re", "Re", "Re", "Re", "Re", "Re", "Re", "Re", "Re", "Re", "Re", "Re", "Re", "Re", "Re", "Re", "Re", "Re", "Re", "Re", "Re", "Re", "Re", "Re", "Re", "Re"], "cartesian_positions_angstrom": [[-8.85, 8.808, -14.939], [-6.932, 10.74, -14.933], [-0.489, 4.298, -14.922], [-2.429, 2.364, -14.928], [-3.701, 7.518, -14.9], [-5.635, 5.586, -14.892], [2.104, 3.642, -14.153], [-6.276, 8.166, -14.123], [-8.212, 6.228, -14.123], [0.165, 1.709, -14.125], [-1.129, 6.87, -14.113], [-3.063, 4.942, -14.098], [-9.825, 7.827, -12.624], [-7.893, 9.772, -12.601], [0.491, 5.253, -12.578], [-1.462, 3.328, -12.582], [-4.683, 6.588, -12.539], [-6.605, 4.605, -12.531], [-4.05, 3.976, -11.795], [-7.263, 7.208, -11.81], [-0.787, 0.712, -11.789], [1.168, 2.675, -11.79], [-5.381, 9.203, -11.748], [-2.054, 5.876, -11.747], [-0.719, 2.685, -10.419], [-4.032, 5.827, -10.324], [-0.031, 6.007, -10.323], [-7.388, 9.025, -10.342], [-7.324, 5.373, -10.308], [-10.384, 8.428, -10.029], [2.658, 3.047, -9.743], [-2.012, 5.833, -8.955], [-5.509, 9.478, -8.955], [-5.704, 5.748, -8.681], [-2.14, 2.046, -8.692], [-9.695, 7.664, -7.762], [1.961, 3.87, -7.574], [-1.912, 7.658, -7.449], [-5.777, 7.708, -7.445], [-1.993, 3.996, -7.446], [-11.573, 7.731, -6.224], [-3.85, 7.729, -6.108], [-7.794, 7.762, -6.218], [0.011, 3.862, -6.177], [-3.879, 3.872, -6.087], [0.0, 1.935, -4.788], [-7.738, 5.804, -4.788], [-7.738, 9.673, -4.788], [0.0, 5.804, -4.788], [-3.869, 5.804, -4.788], [-5.804, 9.673, -3.42], [-1.935, 5.804, -3.42], [-5.804, 5.804, -3.42], [-9.673, 9.673, -3.42], [-1.935, 1.935, -3.42], [-9.673, 7.738, -2.052], [-5.804, 3.869, -2.052], [-5.804, 7.738, -2.052], [1.935, 3.869, -2.052], [-1.935, 3.869, -2.052], [-3.869, 7.738, -0.684], [0.0, 3.869, -0.684], [-3.869, 3.869, -0.684], [-7.738, 7.738, -0.684], [0.0, 0.0, -0.684], [-7.738, 5.804, 0.684], [0.0, 5.804, 0.684], [-3.869, 5.804, 0.684], [-7.738, 9.673, 0.684], [0.0, 1.935, 0.684], [-1.935, 5.804, 2.052], [-9.673, 9.673, 2.052], [-1.935, 1.935, 2.052], [-5.804, 5.804, 2.052], [-5.804, 9.673, 2.052], [-5.804, 3.869, 3.42], [1.935, 3.869, 3.42], [-1.935, 3.869, 3.42], [-5.804, 7.738, 3.42], [-9.673, 7.738, 3.42], [0.0, 3.869, 4.788], [-7.738, 7.738, 4.788], [0.0, 0.0, 4.788], [-3.869, 3.869, 4.788], [-3.869, 7.738, 4.788], [-0.038, 5.808, 6.166], [-7.732, 9.682, 6.132], [-0.005, 1.926, 6.136], [-3.864, 5.803, 6.198], [-7.696, 5.797, 6.165], [-5.788, 9.684, 7.476], [-9.671, 9.672, 7.48], [-1.949, 1.925, 7.483], [-5.787, 5.826, 7.595], [-1.943, 5.773, 7.601], [1.882, 3.859, 8.842], [-9.614, 7.744, 8.84], [-5.832, 7.827, 8.916], [-1.915, 3.778, 8.934], [-5.797, 3.867, 9.007], [-11.605, 7.737, 10.063], [-3.892, 7.991, 10.316], [0.035, 3.676, 10.346], [-7.768, 7.926, 10.344], [-3.855, 3.624, 10.367], [0.226, 1.644, 11.722], [-7.9, 9.956, 11.725], [0.451, 5.584, 11.764], [-8.118, 6.006, 11.76], [-4.963, 6.656, 11.924], [-2.675, 4.944, 11.929], [-8.022, 8.028, 13.194], [0.356, 3.562, 13.197], [-4.784, 4.744, 13.236], [-6.082, 9.988, 13.238], [-1.586, 1.599, 13.245], [-2.876, 6.848, 13.244], [-10.596, 8.695, 13.974], [-8.682, 10.631, 13.973], [-7.378, 5.488, 14.026], [-5.498, 7.466, 14.056], [-0.284, 6.104, 14.032], [-2.166, 4.122, 14.064], [-3.832, 5.795, 15.504], [-7.075, 9.03, 15.566], [-0.591, 2.563, 15.568], [-8.994, 7.091, 15.558], [1.328, 4.499, 15.566], [-5.763, 3.861, 15.62], [-11.57, 7.73, 16.334], [-9.634, 9.661, 16.344], [-4.468, 8.382, 16.369], [-6.409, 6.438, 16.375], [-3.19, 3.205, 16.375], [-1.254, 5.153, 16.382], [-6.089, 9.993, 17.934], [-1.574, 1.602, 17.945], [-4.782, 4.84, 17.954], [-8.028, 8.054, 17.929], [0.363, 3.537, 17.934], [-2.879, 6.757, 17.952], [-7.358, 5.455, 18.757], [-10.617, 8.71, 18.727], [-2.205, 4.169, 18.76], [-5.451, 7.418, 18.753], [-8.654, 10.62, 18.726], [-0.302, 6.136, 18.763], [-8.988, 7.084, 20.313], [-0.601, 2.563, 20.327], [-3.831, 5.794, 20.353], [-7.056, 9.025, 20.318], [1.324, 4.506, 20.33], [-5.766, 3.866, 20.348], [-6.402, 6.44, 21.135], [-9.636, 9.66, 21.125], [-1.25, 5.141, 21.154], [-4.472, 8.37, 21.145], [-11.572, 7.734, 21.127], [-3.186, 3.218, 21.149]]}}], "notes_on_the_results": {"notes": ["in cell 1 the two interfaces together are rich in the semiconductor's anions, as the search could choose among a face's endings and add atoms; a real contact with fewer to draw on could have another barrier", "the chemical potentials given are in the middle of the range that the two crystals allow; the search could add or remove atoms at those, as if from a reservoir, and the interface energy includes what that gained; had the two crystals been their only source, with pure elements left over, the same cells would give about 1.8 J/m², or less if those elements reacted in turn"]}, "run_times": ["structure search with the learned potential PET-MAD, 7 runs (94 to 190 atoms): 581 to 1,373 s each on 16 vCPUs (AMD EPYC, Intel Xeon).", "r²SCAN relaxation in our DFT code (159 atoms): 416 s on 16 vCPUs (AMD EPYC).", "r²SCAN single point in our DFT code (159 atoms): 588 s on 16 vCPUs (AMD EPYC)."]}